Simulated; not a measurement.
{"formula": "Cs2U3RuO12", "space_group": "R-3m", "property": "electric field gradients and quadrupole couplings", "method": {"name": "r²SCAN", "program": "dft", "known_error": "In our tests on 74 crystals, none a known magnet or with a U, 83 quadrupole couplings lay typically 10% from the measured ones, but small ones can be far off, and in four salts with nearly degenerate d orbitals Fe's Mössbauer splittings were mostly 1.6 to 3 times too large."}, "notes": ["The gradients are for atoms at rest. Vzz is the tensor's principal value of largest size. A coupling is the size of eQVzz/h, for the isotope's tabulated quadrupole moment Q (Stone, IAEA, INDC(NDS)-0833, 2021). A site's number counts its element's sites in the structure's order.", "Spin–orbit coupling is left out, which can move the gradients at and beside U. In our tests it moved some heavy elements' by next to nothing, and Bi's in Bi₂Se₃ by over half.", "The remaining notes are on the crystal's structure and ground state.", "The magnetic orders were compared without spin–orbit coupling, which is strong on Ru, and can change which is lowest.", "r²SCAN can choose the wrong magnetic order, or give one to a crystal that really has none."], "caution": "Some of these results are doubtful; see the notes after them.", "values": {"sites": {"Cs": {"Vzz_1e21_V_per_m2": 0.91, "asymmetry": 0.27, "isotope": "133Cs", "quadrupole_coupling_size_MHz": 0.075, "highest_NQR_line_MHz": 0.016}, "U": {"Vzz_1e21_V_per_m2": null}, "Ru": {"Vzz_1e21_V_per_m2": 8.42, "asymmetry": 0.01, "isotope": "101Ru", "quadrupole_coupling_size_MHz": 93.7, "highest_NQR_line_MHz": 28.1}, "O1": {"Vzz_1e21_V_per_m2": 6.1, "asymmetry": 0.28, "Vzz_axis": "towards a neighbouring Ru", "isotope": "17O", "quadrupole_coupling_size_MHz": 3.77, "highest_NQR_line_MHz": 1.12}, "O2": {"Vzz_1e21_V_per_m2": -2.34, "asymmetry": 0.82, "isotope": "17O", "quadrupole_coupling_size_MHz": 1.45, "highest_NQR_line_MHz": 0.394}}}, "structure": {"cell": {"a": 7.885, "c": 18.05}, "sites": [["Cs", "6c", 0, 0, 0.3717], ["U", "9d", 0.5, 0, 0.5], ["Ru", "3a", 0, 0, 0], ["O", "18h", 0.1191, 0.8809, 0.9385], ["O", "18h", 0.1272, 0.8728, 0.1944]], "relaxed_in": "r²SCAN", "starting_structure": "a calculated one from the Alexandria database"}, "ground_state": {"method": "r²SCAN", "program": "dft", "energy_above_hull_meV_per_atom": 16, "magnetic_order": "antiferromagnetic"}, "notes_on_the_results": {"notes": ["In 10²¹ V/m², Vzz comes out as +12.6 (asymmetry 0.96) at U. That isn't given as a value, since the f shell may be partly filled, and this calculation can't be relied on for which of its orbitals are filled.", "By Löwdin's projections, O1's p orbital along the axis of Vzz holds 1.47 electrons, and the two across it 1.62 each on average; O2's p orbital along the axis of Vzz holds 1.63 electrons, and the two across it 1.55 each on average. These counts move charge from anions to cations, so they compare only between sites with like neighbours, and to about 0.03 electron. In our tests an imbalance of under 0.2 electron followed the gradient poorly.", "The gradients are those of the magnetic state, whose order, uneven filling of the orbitals or slight distortion can give a site a gradient or an asymmetry that the structure's symmetry forbids. Where it makes a site's atoms differ, the largest is given. Vzz runs from +4.60 to +6.10 at O1, from −2.34 to +2.04 at O2 and from +7.5 to +12.6 at U. An NQR line leaves out the hyperfine field of that order, which would split it.", "Where the asymmetry is near 1, Vzz's sign and axis say little.", "The remaining notes are on the crystal's structure and ground state.", "In its magnetic order, a distortion strains the crystal by up to 0.3% and shifts atoms by up to 0.08 Å, which is averaged out in the structure that is given.", "The ground state's band edges weren't searched for again with spin–orbit coupling, so its gap with that may be too wide.", "Without a U, the gap in r²SCAN of a compound with moments on an open d shell can be several times too narrow."]}, "run_times": {"this_property": ["r²SCAN single point with electric field gradients (36 atoms, 64 k-points, spin-polarised): 1.8 min on 16 vCPUs (Intel Xeon).", "r²SCAN single point (36 atoms, 64 k-points, spin-polarised): 1.8 min on 16 vCPUs (Intel Xeon).", "Together these used 56 vCPU-minutes."]}}